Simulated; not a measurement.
{"formula": "LaScS3", "space_group": "Pnma", "property": "shifts of the vibrations at Γ with pressure", "method": {"name": "harmonic modes at Γ, from force constants by perturbation theory in r²SCAN, in cells with 2% less and more volume, with the shape and atoms relaxed", "program": "The DFT code, with our own scripts for the modes and their slopes", "known_error": "In our tests on 14 insulators without moments, half of 62 measured slopes, all under 10 cm⁻¹ per GPa, were met within 0.4, and nine in ten within 1.1."}, "notes": ["A Grüneisen parameter is −d ln ν/d ln V, and a slope is that times the frequency over the bulk modulus, both at zero pressure and 0 K.", "In our tests, two codes' Grüneisen parameters differed by up to 0.15 for lines above 170 cm⁻¹, and mostly by up to 0.4 for those from 90 to 150, and none under 90 was compared. For a line near 90 cm⁻¹ that pressure softens fast, they were −5.9 and −4.4.", "Polar modes are taken at their transverse frequencies.", "The remaining notes are on the crystal's structure and ground state.", "The gap in r²SCAN is typically 20 to 30% too narrow, by our tests."], "structure": {"cell": {"a": 7.205, "b": 9.639, "c": 6.588}, "sites": [["La", "4c", 0.0929, 0.25, 0.4677], ["Sc", "4a", 0, 0, 0], ["S", "4c", 0.468, 0.25, 0.6172], ["S", "8d", 0.1897, 0.558, 0.6825]], "relaxed_in": "r²SCAN", "starting_structure": "a calculated one from the Materials Project"}, "values": {"highest_mode_slope_cm-1_per_GPa": 6.0, "highest_mode_gruneisen_parameter": 1.31, "least_gruneisen_parameter_of_modes_from_50_cm-1": 0.4, "modes": [{"frequency_cm-1": 55, "symmetry": "Au", "allowed_in": "neither Raman nor infrared", "gruneisen_parameter": 3.6, "slope_cm-1_per_GPa": 2.6, "kinetic_energy_and_motion": "La 61%, S 27%"}, {"frequency_cm-1": 74, "symmetry": "B2g", "allowed_in": "Raman", "gruneisen_parameter": 1.6, "slope_cm-1_per_GPa": 1.6, "kinetic_energy_and_motion": "La 91%"}, {"frequency_cm-1": 81, "symmetry": "B3u", "allowed_in": "infrared", "gruneisen_parameter": 1.4, "slope_cm-1_per_GPa": 1.4, "kinetic_energy_and_motion": "La 82%"}, {"frequency_cm-1": 82, "symmetry": "Ag", "allowed_in": "Raman", "gruneisen_parameter": 1.2, "slope_cm-1_per_GPa": 1.3, "kinetic_energy_and_motion": "La 91%"}, {"frequency_cm-1": 84, "symmetry": "B1u", "allowed_in": "infrared", "gruneisen_parameter": 0.4, "slope_cm-1_per_GPa": 0.4, "kinetic_energy_and_motion": "La 66%, S 24%"}, {"frequency_cm-1": 86, "symmetry": "B3g", "allowed_in": "Raman", "gruneisen_parameter": 2.6, "slope_cm-1_per_GPa": 2.8, "kinetic_energy_and_motion": "La 96%"}, {"frequency_cm-1": 93, "symmetry": "B1g", "allowed_in": "Raman", "gruneisen_parameter": 2.8, "slope_cm-1_per_GPa": 3.4, "kinetic_energy_and_motion": "La 73%, S 27%"}, {"frequency_cm-1": 98, "symmetry": "Ag", "allowed_in": "Raman", "gruneisen_parameter": 1.5, "slope_cm-1_per_GPa": 1.9, "kinetic_energy_and_motion": "La 87%"}, {"frequency_cm-1": 108, "symmetry": "B2u", "allowed_in": "infrared", "gruneisen_parameter": 0.7, "slope_cm-1_per_GPa": 1.0, "kinetic_energy_and_motion": "Sc 62%, La 19%, S 19%"}, {"frequency_cm-1": 110, "symmetry": "Au", "allowed_in": "neither Raman nor infrared", "gruneisen_parameter": 1.3, "slope_cm-1_per_GPa": 1.8, "kinetic_energy_and_motion": "Sc 36%, La 35%, S 30%"}, {"frequency_cm-1": 114, "symmetry": "B2u", "allowed_in": "infrared", "gruneisen_parameter": 2.4, "slope_cm-1_per_GPa": 3.4, "kinetic_energy_and_motion": "S 54%, Sc 24%, La 22%"}, {"frequency_cm-1": 115, "symmetry": "B1u", "allowed_in": "infrared", "gruneisen_parameter": 2.0, "slope_cm-1_per_GPa": 2.9, "kinetic_energy_and_motion": "La 51%, S 29%, Sc 21%"}, {"frequency_cm-1": 117, "symmetry": "B2g", "allowed_in": "Raman", "gruneisen_parameter": 1.0, "slope_cm-1_per_GPa": 1.4, "kinetic_energy_and_motion": "La 86%"}, {"frequency_cm-1": 132, "symmetry": "B3u", "allowed_in": "infrared", "gruneisen_parameter": 1.0, "slope_cm-1_per_GPa": 1.7, "kinetic_energy_and_motion": "Sc 48%, La 34%, S 18%"}, {"frequency_cm-1": 143, "symmetry": "Au", "allowed_in": "neither Raman nor infrared", "gruneisen_parameter": 0.7, "slope_cm-1_per_GPa": 1.2, "kinetic_energy_and_motion": "Sc 71%, S 28%"}, {"frequency_cm-1": 150, "symmetry": "Au", "allowed_in": "neither Raman nor infrared", "gruneisen_parameter": 1.2, "slope_cm-1_per_GPa": 2.2, "kinetic_energy_and_motion": "S 77%, Sc 22%"}, {"frequency_cm-1": 153, "symmetry": "B3u", "allowed_in": "infrared", "gruneisen_parameter": 0.4, "slope_cm-1_per_GPa": 0.9, "kinetic_energy_and_motion": "S 78%"}, {"frequency_cm-1": 153, "symmetry": "Ag", "allowed_in": "Raman", "gruneisen_parameter": 1.4, "slope_cm-1_per_GPa": 2.8, "kinetic_energy_and_motion": "S 90%"}, {"frequency_cm-1": 162, "symmetry": "B1g", "allowed_in": "Raman", "gruneisen_parameter": 1.8, "slope_cm-1_per_GPa": 3.7, "kinetic_energy_and_motion": "S 86%"}, {"frequency_cm-1": 164, "symmetry": "B2g", "allowed_in": "Raman", "gruneisen_parameter": 0.7, "slope_cm-1_per_GPa": 1.5, "kinetic_energy_and_motion": "S 91%"}, {"frequency_cm-1": 165, "symmetry": "B1u", "allowed_in": "infrared", "gruneisen_parameter": 0.9, "slope_cm-1_per_GPa": 1.8, "kinetic_energy_and_motion": "S 88%"}, {"frequency_cm-1": 168, "symmetry": "B1u", "allowed_in": "infrared", "gruneisen_parameter": 0.9, "slope_cm-1_per_GPa": 2.0, "kinetic_energy_and_motion": "S 57%, Sc 35%"}, {"frequency_cm-1": 172, "symmetry": "B3g", "allowed_in": "Raman", "gruneisen_parameter": 1.43, "slope_cm-1_per_GPa": 3.1, "kinetic_energy_and_motion": "S 98%"}, {"frequency_cm-1": 175, "symmetry": "Ag", "allowed_in": "Raman", "gruneisen_parameter": 1.04, "slope_cm-1_per_GPa": 2.3, "kinetic_energy_and_motion": "S 97%"}, {"frequency_cm-1": 176, "symmetry": "B3u", "allowed_in": "infrared", "gruneisen_parameter": 1.86, "slope_cm-1_per_GPa": 4.2, "kinetic_energy_and_motion": "S 88%"}, {"frequency_cm-1": 185, "symmetry": "B2g", "allowed_in": "Raman", "gruneisen_parameter": 1.53, "slope_cm-1_per_GPa": 3.6, "kinetic_energy_and_motion": "S 91%"}, {"frequency_cm-1": 185, "symmetry": "B2u", "allowed_in": "infrared", "gruneisen_parameter": 0.98, "slope_cm-1_per_GPa": 2.3, "kinetic_energy_and_motion": "S 52%, Sc 48%"}, {"frequency_cm-1": 197, "symmetry": "Au", "allowed_in": "neither Raman nor infrared", "gruneisen_parameter": 1.23, "slope_cm-1_per_GPa": 3.1, "kinetic_energy_and_motion": "S 67%, Sc 32%"}, {"frequency_cm-1": 201, "symmetry": "B2u", "allowed_in": "infrared", "gruneisen_parameter": 1.18, "slope_cm-1_per_GPa": 3.1, "kinetic_energy_and_motion": "S 75%, Sc 16%"}, {"frequency_cm-1": 203, "symmetry": "B1u", "allowed_in": "infrared", "gruneisen_parameter": 1.73, "slope_cm-1_per_GPa": 4.5, "kinetic_energy_and_motion": "S 51%, Sc 32%, La 17%"}, {"frequency_cm-1": 206, "symmetry": "B1g", "allowed_in": "Raman", "gruneisen_parameter": 1.48, "slope_cm-1_per_GPa": 3.9, "kinetic_energy_and_motion": "S 90%"}, {"frequency_cm-1": 211, "symmetry": "B3u", "allowed_in": "infrared", "gruneisen_parameter": 1.27, "slope_cm-1_per_GPa": 3.5, "kinetic_energy_and_motion": "S 66%, Sc 24%"}, {"frequency_cm-1": 220, "symmetry": "B3u", "allowed_in": "infrared", "gruneisen_parameter": 1.93, "slope_cm-1_per_GPa": 5.4, "kinetic_energy_and_motion": "S 61%, Sc 33%"}, {"frequency_cm-1": 223, "symmetry": "Ag", "allowed_in": "Raman", "gruneisen_parameter": 1.11, "slope_cm-1_per_GPa": 3.2, "kinetic_energy_and_motion": "S 96%"}, {"frequency_cm-1": 238, "symmetry": "B3g", "allowed_in": "Raman", "gruneisen_parameter": 1.31, "slope_cm-1_per_GPa": 4.0, "kinetic_energy_and_motion": "S 98%"}, {"frequency_cm-1": 246, "symmetry": "Ag", "allowed_in": "Raman", "gruneisen_parameter": 1.61, "slope_cm-1_per_GPa": 5.1, "kinetic_energy_and_motion": "S 96%"}, {"frequency_cm-1": 248, "symmetry": "B2u", "allowed_in": "infrared", "gruneisen_parameter": 1.69, "slope_cm-1_per_GPa": 5.4, "kinetic_energy_and_motion": "Sc 75%, S 25%; stretches Sc–S"}, {"frequency_cm-1": 252, "symmetry": "B2g", "allowed_in": "Raman", "gruneisen_parameter": 1.22, "slope_cm-1_per_GPa": 3.9, "kinetic_energy_and_motion": "S 96%"}, {"frequency_cm-1": 252, "symmetry": "B1u", "allowed_in": "infrared", "gruneisen_parameter": 1.36, "slope_cm-1_per_GPa": 4.4, "kinetic_energy_and_motion": "S 57%, Sc 43%; stretches Sc–S"}, {"frequency_cm-1": 254, "symmetry": "Au", "allowed_in": "neither Raman nor infrared", "gruneisen_parameter": 1.79, "slope_cm-1_per_GPa": 5.8, "kinetic_energy_and_motion": "Sc 64%, S 34%; stretches Sc–S"}, {"frequency_cm-1": 265, "symmetry": "B1g", "allowed_in": "Raman", "gruneisen_parameter": 1.86, "slope_cm-1_per_GPa": 6.3, "kinetic_energy_and_motion": "S 99%; stretches Sc–S"}, {"frequency_cm-1": 269, "symmetry": "B3g", "allowed_in": "Raman", "gruneisen_parameter": 1.96, "slope_cm-1_per_GPa": 6.8, "kinetic_energy_and_motion": "S 100%; stretches Sc–S"}, {"frequency_cm-1": 273, "symmetry": "B1u", "allowed_in": "infrared", "gruneisen_parameter": 1.16, "slope_cm-1_per_GPa": 4.0, "kinetic_energy_and_motion": "S 72%, Sc 26%"}, {"frequency_cm-1": 274, "symmetry": "Ag", "allowed_in": "Raman", "gruneisen_parameter": 1.6, "slope_cm-1_per_GPa": 5.6, "kinetic_energy_and_motion": "S 100%; stretches Sc–S"}, {"frequency_cm-1": 277, "symmetry": "B2g", "allowed_in": "Raman", "gruneisen_parameter": 1.0, "slope_cm-1_per_GPa": 3.6, "kinetic_energy_and_motion": "S 99%"}, {"frequency_cm-1": 278, "symmetry": "B3u", "allowed_in": "infrared", "gruneisen_parameter": 1.05, "slope_cm-1_per_GPa": 3.8, "kinetic_energy_and_motion": "Sc 66%, S 29%; stretches Sc–S"}, {"frequency_cm-1": 285, "symmetry": "B2u", "allowed_in": "infrared", "gruneisen_parameter": 2.04, "slope_cm-1_per_GPa": 7.4, "kinetic_energy_and_motion": "S 68%, Sc 32%; stretches Sc–S"}, {"frequency_cm-1": 286, "symmetry": "B1u", "allowed_in": "infrared", "gruneisen_parameter": 1.66, "slope_cm-1_per_GPa": 6.1, "kinetic_energy_and_motion": "Sc 59%, S 39%; stretches Sc–S"}, {"frequency_cm-1": 288, "symmetry": "B3u", "allowed_in": "infrared", "gruneisen_parameter": 2.01, "slope_cm-1_per_GPa": 7.4, "kinetic_energy_and_motion": "S 86%; stretches Sc–S"}, {"frequency_cm-1": 291, "symmetry": "Au", "allowed_in": "neither Raman nor infrared", "gruneisen_parameter": 1.61, "slope_cm-1_per_GPa": 6.0, "kinetic_energy_and_motion": "S 65%, Sc 35%; stretches Sc–S"}, {"frequency_cm-1": 302, "symmetry": "B1u", "allowed_in": "infrared", "gruneisen_parameter": 1.44, "slope_cm-1_per_GPa": 5.6, "kinetic_energy_and_motion": "S 48%, Sc 47%; stretches Sc–S"}, {"frequency_cm-1": 307, "symmetry": "Au", "allowed_in": "neither Raman nor infrared", "gruneisen_parameter": 2.74, "slope_cm-1_per_GPa": 10.8, "kinetic_energy_and_motion": "S 72%, Sc 28%; stretches Sc–S"}, {"frequency_cm-1": 311, "symmetry": "B2u", "allowed_in": "infrared", "gruneisen_parameter": 2.58, "slope_cm-1_per_GPa": 10.3, "kinetic_energy_and_motion": "S 74%, Sc 26%; stretches Sc–S"}, {"frequency_cm-1": 315, "symmetry": "B3u", "allowed_in": "infrared", "gruneisen_parameter": 1.21, "slope_cm-1_per_GPa": 4.9, "kinetic_energy_and_motion": "Sc 68%, S 31%; stretches Sc–S"}, {"frequency_cm-1": 337, "symmetry": "B2g", "allowed_in": "Raman", "gruneisen_parameter": 1.12, "slope_cm-1_per_GPa": 4.8, "kinetic_energy_and_motion": "S 100%; stretches Sc–S"}, {"frequency_cm-1": 340, "symmetry": "B1g", "allowed_in": "Raman", "gruneisen_parameter": 1.51, "slope_cm-1_per_GPa": 6.6, "kinetic_energy_and_motion": "S 98%; stretches Sc–S"}, {"frequency_cm-1": 357, "symmetry": "B3g", "allowed_in": "Raman", "gruneisen_parameter": 1.31, "slope_cm-1_per_GPa": 6.0, "kinetic_energy_and_motion": "S 100%; stretches Sc–S"}], "bulk_modulus_GPa": 78, "percent_change_of_axes_for_1_percent_of_volume": {"a": 0.2, "b": 0.33, "c": 0.47}}, "ground_state": {"method": "r²SCAN", "program": "dft", "energy_above_hull_meV_per_atom": 0, "magnetic_order": "none"}, "notes_on_the_results": {"notes": ["A separate calculation of its harmonic spectrum, by frozen waves, found no imaginary mode at its own wavevectors."]}, "run_times": {"this_property": ["r²SCAN relaxation in a fixed cell, 8 runs (20 atoms, 90 k-points): from 11 s (1 step) to 25 s (4 steps) on 16 vCPUs (AMD EPYC), summing to 2.3 min.", "r²SCAN DFPT Γ-point phonons with their ground state, 3 runs (20 atoms, 36 k-points): 37 to 63 s each on 16 vCPUs, summing to 2.6 min.", "Together these used 78 vCPU-minutes."]}}